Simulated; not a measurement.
{"formula": "La2TiPt4Sn3", "space_group": "P-4m2", "property": "plasma frequency and Fermi velocity", "method": {"name": "r²SCAN", "program": "The DFT code and BoltzTraP2 26.3.1", "known_error": "In our tests on 28 metals, its plasma frequencies missed the measured ones by 13% in the median and were mostly too high, most of all in the magnets Fe and FeSn, at 1.7 and 2.6 times the measured."}, "notes": ["BoltzTraP2 interpolated the bands from 128 irreducible k-points. The sums over the Fermi surface are at 300 K, without spin–orbit coupling. The plasma frequency is Drude's, unscreened. All electrons are taken to have one mean free path λ, which isn't calculated. Correlations that make electrons heavier are left out.", "These are the figures of the magnetic order that is given, and can change much with that order.", "The remaining notes are on the crystal's structure and ground state.", "r²SCAN can give a metal moments that are too large, or that the real one lacks, and can choose the wrong order."], "structure": {"cell": {"a": 4.547, "c": 10.739}, "sites": [["La", "2g", 0, 0.5, 0.2553], ["Ti", "1a", 0, 0, 0], ["Pt", "1c", 0.5, 0.5, 0.5], ["Pt", "1d", 0, 0, 0.5], ["Pt", "2g", 0, 0.5, 0.8734], ["Sn", "1b", 0.5, 0.5, 0], ["Sn", "2g", 0, 0.5, 0.6301]], "relaxed_in": "r²SCAN", "starting_structure": "a calculated one from the Alexandria database"}, "values": {"plasma_frequency_eV": 3.02, "rms_fermi_velocity_1e5_m_per_s": 3.62, "resistivity_times_mean_free_path_1e-16_ohm_m2": 22.6, "lowest_plasma_frequency_eV": 1.03, "highest_plasma_frequency_eV": 3.62, "resistivity_times_mean_free_path_along_best_axis_1e-16_ohm_m2": 15.9, "resistivity_times_mean_free_path_along_worst_axis_1e-16_ohm_m2": 151}, "ground_state": {"method": "r²SCAN", "program": "dft", "energy_above_hull_meV_per_atom": 82, "magnetic_order": "antiferromagnetic"}, "notes_on_the_results": {"notes": ["The plasma frequency is 3.62 eV in the ab plane and 1.03 along c, with a root mean square of 3.02. On their own k-mesh, these sums have 0.59 states per eV and atom at the Fermi level.", "The resistivity times λ is 15.9 × 10⁻¹⁶ Ω m² in the ab plane and 151 along c, with a harmonic mean of 22.6."]}, "run_times": {"this_property": ["r²SCAN single point with band energies, 5 runs (20 atoms, 256 k-points, spin-polarised): from 99 s (bands at 30 k-points) to 6.5 min (bands at 320 k-points) on 16 vCPUs, summing to 19 min.", "BoltzTraP2, band interpolation and Boltzmann transport, 3 runs (20 atoms, 24 bands): from 5 s (128 irreducible k-points) to 6 s (63 irreducible k-points) on 4 vCPUs (Intel Xeon), summing to 17 s.", "Together these used 5.0 vCPU-hours."]}}